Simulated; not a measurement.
{"formula": "TlTiSn2Cl8", "space_group": "P-1", "property": "band gap", "method": {"name": "HSE06, without phonons or spin–orbit coupling, but for the values that name the coupling", "program": "dft", "known_error": "In our tests on 44 magnetic insulators of 3d metals, HSE06 missed the measured gap, mostly an edge of absorption, by 0.7 eV on average, and was usually too wide."}, "notes": ["Excitations within a partly filled d shell can absorb light far below this gap.", "That is with the moments along c, and is only an estimate, since a magnet's band edges may be other states in the two methods.", "Coordinates of k are in the reciprocal axes of the conventional cell.", "The remaining notes are on the crystal's structure and ground state.", "r²SCAN+U+rVV10 can choose the wrong magnetic order, or give one to a crystal that really has none.", "A U can give moments to a compound with one d electron that really has none, as it does the metal SrVO₃, and VO₂, whose ions really pair."], "caution": "The crystal's structure or ground state is in some doubt; see the notes after the results.", "values": {"band_gap_eV": 2.63, "gap_type": "direct", "valence_top_at": "zone-boundary point k = (−0.5, 0.5, 0.5)", "conduction_bottom_at": "zone-boundary point k = (−0.5, 0.5, 0.5)", "least_direct_gap_eV": 2.63, "band_gap_with_spin_orbit_eV": 2.62, "sizes_of_the_largest_moments_within_atomic_spheres_μB": {"Ti": 0.81}}, "structure": {"cell": {"a": 5.925, "b": 6.853, "c": 8.177, "alpha": 92.64, "beta": 106.24, "gamma": 92.93}, "sites": [["Tl", "1a", 0, 0, 0], ["Ti", "1b", 0, 0, 0.5], ["Sn", "2i", 0.4545, 0.4208, 0.7338], ["Cl", "2i", 0.1506, 0.7196, 0.3762], ["Cl", "2i", 0.2006, 0.2157, 0.3614], ["Cl", "2i", 0.2465, 0.5966, 0.9711], ["Cl", "2i", 0.3497, 0.0468, 0.7604]], "relaxed_in": "r²SCAN+U+rVV10 (U = 1.4 eV on Ti)", "starting_structure": "a calculated one from the Alexandria database"}, "ground_state": {"method": "r²SCAN+U+rVV10", "program": "dft", "energy_above_hull_meV_per_atom": 33, "band_gap_eV": 1.77, "band_gap_with_spin_orbit_eV": 1.76, "magnetic_order": "ferromagnetic", "kind_of_order_is_decided_in_this_method": false}, "notes_on_the_results": {"notes": ["Both edges belong to the majority spin.", "The gap with spin–orbit coupling is HSE06's, less the 0.01 eV that the coupling takes from the gap in r²SCAN+U+rVV10 on this structure.", "The remaining notes are on the crystal's structure and ground state.", "The magnetic order is undecided, since the lowest states are too close to rank with confidence."]}, "run_times": {"this_property": ["HSE06 single point with band energies (12 atoms, 32 k-points, bands at 6 k-points, spin-polarised): 65 s on 16 vCPUs (Intel Xeon)."]}}